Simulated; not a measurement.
{"formula": "Na2Mn2CrO6", "space_group": "C2", "property": "magnetic ground state among collinear orders", "method": {"name": "r²SCAN+U (U = 1.7 eV on Mn and 1 eV on Cr)", "program": "dft", "known_error": "On oxides and halides with a U in our tests, it told rightly whether a magnet has a net moment or is an antiferromagnet in 158 of 184, missed measured ordered moments by 0.3 μB on average, and gave an order to 10 of 11 that really have none. Its competing phases and elements may have used any of our builds. Put on one zero, their energies agreed within 0.13 meV per atom in nine of ten, but about one magnetic run in fifty ended in another state."}, "notes": ["The moments are spins alone, and a site's is that within a sphere whose radius is about 0.4 of its atom's shortest bond.", "A label such as Mn1 counts that element's sites, in the structure's order.", "In our tests on oxides, the gap in r²SCAN with a U missed measured ones by 0.5 eV on average, and was about as often too wide as too narrow.", "With a U, an order of the d orbitals can distort a crystal far more than it really does."], "caution": "Some of these results are doubtful; see the notes after them.", "values": {"magnetic_order": "ferrimagnetic", "kind_of_order_is_decided_in_this_method": true, "net_moment_μB_per_formula_unit": 2.0, "magnetisation_T": 0.19, "site_moments_μB": {"Mn1": 2.67, "Mn2": -3.33, "Cr": 2.4, "O1": -0.07}, "list_of_orders_from_another_structure_or_filling": [{"order": "parallel spins", "energy_meV_per_magnetic_atom": 0}, {"order": "spins opposed in none of the Mn–Mn pairs at 2.88 Å, none of the Cr–Mn pairs at 2.92 Å, none of the Mn–Mn pairs at 3.00 Å, all of the Cr–Mn pairs at 5.66 Å, all of the Mn–Mn pairs at 5.67 Å and all at 5.71 Å", "energy_meV_per_magnetic_atom": 0.5}, {"order": "spins opposed in half of the Mn–Mn pairs at 2.88 Å, half of the Cr–Mn pairs at 2.92 Å, 1/4 of the Mn–Mn pairs at 3.00 Å, 3/4 of the Cr–Mn pairs at 5.66 Å, 3/4 of the Mn–Mn pairs at 5.67 Å and half at 5.71 Å", "energy_meV_per_magnetic_atom": 15.0}, {"order": "spins opposed in all of the Mn–Mn pairs at 2.88 Å, half of the Cr–Mn pairs at 2.92 Å, none of the Mn–Mn pairs at 3.00 Å, half of the Cr–Mn pairs at 5.66 Å, none of the Mn–Mn pairs at 5.67 Å and none at 5.71 Å", "energy_meV_per_magnetic_atom": 15.5}, {"order": "Cr opposed to Mn (spins opposed in none of the Mn–Mn pairs at 2.88 Å, all of the Cr–Mn pairs at 2.92 Å, none of the Mn–Mn pairs at 3.00 Å, all of the Cr–Mn pairs at 5.66 Å, none of the Mn–Mn pairs at 5.67 Å and none at 5.71 Å)", "energy_meV_per_magnetic_atom": 25}, {"order": "the ground state's order (spins opposed in all of the Mn–Mn pairs at 2.88 Å, half of the Cr–Mn pairs at 2.92 Å, all of the Mn–Mn pairs at 3.00 Å, half of the Cr–Mn pairs at 5.66 Å, all of the Mn–Mn pairs at 5.67 Å and none at 5.71 Å)", "energy_meV_per_magnetic_atom": 27}]}, "structure": {"cell": {"a": 5.18, "b": 8.678, "c": 5.741, "beta": 108.85}, "sites": [["Na", "2a", 0, 0, 0], ["Na", "2a", 0, 0.3377, 0], ["Mn", "2b", 0, 0.5002, 0.5], ["Mn", "2b", 0, 0.8314, 0.5], ["Cr", "2b", 0, 0.1698, 0.5], ["O", "4c", 0.206, 0.3436, 0.6983], ["O", "4c", 0.2299, 0.6655, 0.6845], ["O", "4c", 0.2355, 0.9974, 0.6819]], "relaxed_in": "r²SCAN+U (U = 1.7 eV on Mn and 1 eV on Cr)", "starting_structure": "a calculated one from the Alexandria database"}, "ground_state": {"method": "r²SCAN+U", "program": "dft", "energy_above_hull_meV_per_atom": 17}, "notes_on_the_results": {"notes": ["By their coarse meshes of k-points, the list's energies can be several meV off.", "The runs in the list of orders had another structure, spin state or filling of the orbitals than the ground state, so their energies don't measure the coupling of its spins.", "The crystal's relaxation began in space group C2/m with 11 atoms in the primitive cell, and didn't keep that symmetry.", "Spins are opposed in all of the Mn1–Mn2 pairs at 2.87 Å and in all of the Cr–Mn2 pairs at 2.94 Å.", "This is the lowest state found from 15 collinear starts. The list's distances and energies, per Mn or Cr atom, are from rougher runs with fewer k-points, on the structure to which parallel spins first relaxed. With the two compared states relaxed and with the full k-points, this state lies 3.7 meV per Mn or Cr atom below parallel spins. The list leaves out further states, from +19.4 up.", "This order ends lower than in the list, after a relaxation that shifts atoms by up to 0.11 Å.", "Parallel spins gain 69 meV per Mn or Cr atom by a distortion that changes the crystal's symmetry, to which an opposed order led, and the comparison allows for that.", "The electrons with a U may settle in several states, and this is the lowest that a search found in this cell. The orbitals with a U have less symmetry than the starting structure, and the atoms were free to follow."]}}